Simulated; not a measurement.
{"formula": "LaTeF", "space_group": "P-6m2", "property": "Pockels effect", "method": {"name": "r²SCAN perturbation theory for χ⁽²⁾, the Raman tensors, the Born charges and the vibrations at Γ, in a clamped cell at 0 K and at low optical frequency", "program": "The DFT code, with our own scripts for combining those by Veithen, Gonze and Ghosez's formula", "known_error": "In our tests on three crystals whose gaps in r²SCAN are under 1.5 eV, CdSe's r was 0.9 times the measured one, GaAs's 1.4 times, and CuCl's had the wrong sign."}, "notes": ["r is in Voigt's notation, with x along a and z along c. Symmetry gives the entries that aren't listed, and all change sign in the inverted crystal.", "Each largest value is over all polarisations of the light and directions of the field. The field's sense, which isn't given, is the one that makes r positive, and its parts' signs follow that.", "A field E changes the refractive index n by −n³rE/2.", "The values leave out spin–orbit coupling.", "The remaining notes are on the crystal's structure and ground state.", "With spin–orbit coupling a gap in r²SCAN is usually too narrow, so it needn't be nearer the real one than the gap without."], "structure": {"cell": {"a": 4.307, "c": 4.554}, "sites": [["La", "1a", 0, 0, 0], ["Te", "1d", "1/3", "2/3", 0.5], ["F", "1e", "2/3", "1/3", 0]], "relaxed_in": "r²SCAN", "starting_structure": "a calculated one from the Alexandria database"}, "values": {"largest_r_pm_per_V": 7.79, "largest_n3r_pm_per_V": 139, "largest_n3r_over_the_permittivity_along_the_field_pm_per_V": 8.58, "of_the_largest_r": {"light_polarised": "along a", "field": "at θ = 90° from z and φ = 90° from x", "electrons_part_pm_per_V": 4.92, "ions_part_pm_per_V": 2.88, "clamped_permittivity_along_the_field": 16.2, "vibrations_that_give_most": [{"frequency_cm-1": 112, "part_pm_per_V": 2.79, "kinetic_energy": "54% on Te and 46% on La"}]}, "r_pm_per_V": {"r22": -7.79}, "electrons_parts_pm_per_V": {"r22": -4.92}, "ions_parts_pm_per_V": {"r22": -2.88}, "refractive_indices_for_light_polarised": {"across c": 2.611, "along c": 2.746}}, "ground_state": {"method": "r²SCAN", "program": "dft", "energy_above_hull_meV_per_atom": 0, "magnetic_order": "none"}, "notes_on_the_results": {"notes": ["The electrons' response keeps r²SCAN's own gap, which is about 1.1 eV on its k-mesh, though a mesh can miss the band edges. The cell is clamped, as above its acoustic resonances, so the part that a piezoelectric strain adds is left out.", "The product n³r is largest for about the same light and field as r.", "The ratio of n³r to the clamped permittivity along the field is largest for about the same light and field as r.", "The remaining notes are on the crystal's structure and ground state.", "At its size, the gap in r²SCAN is typically 20 to 40% too narrow, by our tests, and can be under half the real one."]}, "run_times": {"this_property": ["r²SCAN DFPT Raman tensors and χ⁽²⁾ with their ground state (3 atoms, 180 k-points, 900-point k-mesh for the density and further k-points of its own for the field's response): 96 s on 16 vCPUs (Intel Xeon).", "r²SCAN DFPT Γ-point phonons, permittivity and Born charges with their ground state (3 atoms, 7×7×7 k-mesh, 11×11×11 k-mesh for the density and further k-points of its own for the field's response): 23 s on 4 vCPUs (AMD EPYC).", "Together these used 27 vCPU-minutes."]}}